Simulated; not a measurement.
{"formula": "Zr2Cu2Ga3", "space_group": "Cmcm", "property": "orbital make-up of the electronic states", "method": {"name": "r²SCAN, with Löwdin's projections of the states", "program": "our DFT code", "known_error": "In our tests on 61 crystals, our DFT code and VASP agreed within 0.05 eV on a centre and 1 point on a share nine times in ten, but another choice of orbitals often changes a share by 10 to 60% of itself, and typically moves a centre by 0.1 eV, or by 0.3 for an early metal's d and 0.7 for a metal's p."}, "notes": ["Our DFT code projects the states on free atoms' orbitals, made orthogonal by Löwdin's method, and our own script averages over energy, so counts and shares are approximate.", "A shell's centre is the mean energy of the middle 80% of its filled states, over all its element's atoms, and its marks are the means around their 10% and 90% points. Its count includes its share of the bonds, so a formally empty shell has one too.", "Energies are from the Fermi level, and states are counted down to −12 eV, or −17 for Zr 4d, Ga 4s and Ga 4p. A shell may have gaps between its marks, so its centre is a mean and needn't be a level. Weight in a distant band can pull a mark far out, and the centre too.", "Densities of states are of both spins, and are converged to about 5%, except beside narrow peaks and in dips. Those at the Fermi level are averaged over about 0.1 eV, so beside a steep edge they take in its tail.", "The rest of the states lies in shells that aren't named, such as most elements' outer s, or in no orbital, as between the atoms. Most metals' empty p shells aren't projected on, so their neighbours' counts and shares take in part of that weight."], "structure": {"cell": {"a": 4.035, "b": 17.434, "c": 6.495}, "sites": [["Zr", "4c", 0, 0.0454, 0.25], ["Zr", "4c", 0, 0.8433, 0.25], ["Cu", "8f", 0, 0.3051, 0.5536], ["Ga", "4c", 0, 0.2175, 0.25], ["Ga", "8f", 0, 0.4351, 0.0606]], "relaxed_in": "r²SCAN", "starting_structure": "a calculated one from the Alexandria database"}, "values": {"filled_shells": {"Zr 4d": {"electrons_per_atom": 3.0, "centre_eV": -1.92, "lower_mark_eV": -5.9, "upper_mark_eV": -0.4}, "Cu 3d": {"electrons_per_atom": 9.7, "centre_eV": -3.35, "lower_mark_eV": -4.3, "upper_mark_eV": -2.3}, "Ga 4s": {"electrons_per_atom": 1.1, "centre_eV": -6.98, "lower_mark_eV": -9.2, "upper_mark_eV": -2.6}, "Ga 4p": {"electrons_per_atom": 2.6, "centre_eV": -2.83, "lower_mark_eV": -6.7, "upper_mark_eV": -0.6}}, "states_at_the_fermi_level_per_eV_per_atom": 0.25, "mean_states_per_eV_per_atom_in_ranges_from_the_fermi_level": {"−1.5 to 0 eV": 0.64, "−0.3 to 0 eV": 0.39, "0 to 0.3 eV": 0.24, "0 to 1.5 eV": 0.35}, "shares_at_the_fermi_level_percent": {"Zr 4d": 53, "Ga 4p": 28, "Cu 3d": 11, "Ga 4s": 2, "the rest": 5}, "states_at_the_fermi_level_per_eV_per_atom_of_its_element": {"Zr 4d": 0.46, "Cu 3d": 0.095, "Ga 4s": 0.013, "Ga 4p": 0.16}}, "ground_state": {"method": "r²SCAN", "program": "our DFT code", "energy_above_hull_meV_per_atom": 9, "magnetic_order": "none"}, "notes_on_the_results": {"notes": ["Within 1.5 eV of the Fermi level the density of states, per eV and atom and averaged over about 0.1 eV, is highest (0.77) at −0.80 eV. Within 1.5 eV of the Fermi level it is lowest (0.20) at +0.40 eV."]}, "run_times": {"this_property": ["Our DFT code, r²SCAN single point with density of states (14 atoms, 486 k-points, 2,890-point k-mesh for the density of states): 82 s on 16 vCPUs (AMD EPYC)."]}}